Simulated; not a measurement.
{"title": "Y dissolved in NbC", "series": ["Guests in NbC, on the Nb site", "Y in conducting carbides, on a metal's site"], "method": "Plane-wave PAW DFT in our DFT code, in a neutral periodic cell of the ideal crystal, of fixed size, at 0 K, with no zero-point energy or spin–orbit coupling. The learned potential PET-OMat-S 1.0 proposed starting structures, and gives none of the values. r²SCAN relaxed them with quicker settings: a 2×2×2 k-mesh, a smearing of 0.2 eV, coarser grids, larger cores for a host's late metals, and plane waves that fade out around 390 eV. r²SCAN's energies are single points at those structures, on a 5×5×5 mesh (interpolated from a coarser one) with that cutoff at 390 eV and a search for lower electronic and magnetic states, and are extrapolated from a smearing of 0.1 eV to none. PBEsol, RPBE and optB86b-vdW gave single points on the coarse mesh, with spin only where r²SCAN has moments and with those structures stretched to each one's own lattice, and take r²SCAN's correction for the mesh.", "definitions": "A solution energy is that of putting one guest atom in the crystal, and is positive where that costs energy. The guest comes from hexagonal close-packed Y. A removed host atom goes to a reservoir at either of two limits. Each is where the host meets that pure element (body-centred cubic Nb; diamond) or, if that comes first, where the other element's vacancies cost nothing. Each method has its own limits, which are named as in r²SCAN. These are outer bounds, which ignore antisites, the host's other compounds and any that the guest would form. A relaxation volume is by how much the defect would swell a free crystal, from the cell's pressure. The strain energy is roughly what that swelling would take off the solution energy, and hasn't been taken off. A route's highest saddle includes the making of any vacancy, and so is its activation energy in equilibrium, along its easiest direction. Routes and sites that aren't listed aren't compared, and may be lower.", "known_errors": "These solution energies haven't been checked against measurements. In compounds, activation energies were on average 51% off the measured ones, and 9 of 10 were too high. That misses our mark for the values. In tests, a final mesh 1.6 times as dense moved 9 solution energies by 0.03 eV on average (0.9% of their size, and 0.06 eV at most). Cells of twice the size moved 15 solution energies by 0.05 eV on average (1.4% of their size, and 0.19 eV at most). VASP in our DFT code's place moved 9 solution energies by 0.01 eV on average (0.3% of their size, and 0.03 eV at most).", "doubts": ["Some of these results are doubtful; see the notes after them."], "host": {"name": "NbC", "structure": "rock salt", "space_group": "Fm-3m (225)", "r²SCAN lattice constants, Å": [4.482, 4.482, 4.482], "r²SCAN bulk modulus, GPa": 311, "supercell": "128 sites, at least 12.68 Å from their images", "formation energy, eV per atom": {"r²SCAN": -0.69, "PBEsol": -0.63, "RPBE": -0.61, "optB86b-vdW": -0.65}, "r²SCAN mean Bader charges, e": {"Nb": 1.85, "C": -1.85}, "r²SCAN chemical potentials, in eV from the pure elements'": {"Nb-rich (where C vacancies cost nothing)": {"Nb": -1.32, "C": -0.06}, "C-rich": {"Nb": -1.38, "C": 0.0}}}, "sites": {"on the Nb site": {"solution energy, eV": {"against pure Nb": {"r²SCAN": 0.66, "PBEsol": 0.86, "RPBE": 0.82, "optB86b-vdW": 0.67}, "Nb-rich (where C vacancies cost nothing)": {"r²SCAN": -0.66, "optB86b-vdW": -0.5}, "C-rich": {"r²SCAN": -0.73, "optB86b-vdW": -0.63}}, "agreement": "r²SCAN, PBEsol, RPBE and optB86b-vdW put its value against pure Nb from 0.66 to 0.86 eV, a spread of 30% of r²SCAN's value.", "in r²SCAN": {"guest's nearest atoms' distances, Å": {"C": [2.33, 2.33, 2.34, 2.34, 2.34, 2.34]}, "guest's Bader charge, e": 1.73, "guest's Bader volume, Å³": 11.2, "guest's moment, μB": 0.0, "relaxation volume, Å³": 6.8, "those distances in the perfect crystal, Å": {"C": [2.24, 2.24, 2.24, 2.24, 2.24, 2.24]}, "guest's distance from the site, Å": 0.01, "largest move of a host atom, Å": 0.1, "strain energy of the fixed cell, eV": 0.03, "atoms around the guest (x y z from it, Å)": "C -2.33 0.01 0.01; C 0.01 0.01 -2.33; C 0.01 -2.34 0.01; C 0.01 2.34 0.01; C 2.34 0.01 0.01; C 0.01 0.01 2.34; Nb 2.26 0.02 2.25; Nb 0.02 2.26 2.26; Nb 2.26 2.26 0.02; Nb -2.24 2.28 -0.01; Nb -2.26 -2.26 0.02; Nb -0.01 2.28 -2.24; Nb 2.28 0.00 -2.24; Nb 0.02 -2.26 -2.26; Nb -2.24 0.00 2.29; Nb -0.01 -2.25 2.28; Nb 2.28 -2.25 -0.01; Nb -2.26 0.02 -2.27"}}}, "compared": {"Nb-rich (where C vacancies cost nothing)": {"each route's highest saddle over the guest on its lowest site, eV": {"by Nb vacancies": {"r²SCAN": 7.95, "optB86b-vdW": 8.56}}}, "C-rich": {"each route's highest saddle over the guest on its lowest site, eV": {"by Nb vacancies": {"r²SCAN": 7.88, "optB86b-vdW": 8.44}}}}, "notes_on_the_results": {"doubts": ["In PBEsol and RPBE, unlike r²SCAN, this ideal crystal would gain by forming vacancies or its elements at any chemical potentials, so they have no values at the limits. In PBEsol that may come only from a slight distortion of the perfect supercell.", "The route by Nb vacancies has doubts, which its own record lists."]}, "run_times": ["r²SCAN relaxation of the perfect supercell, in our DFT code (128 atoms): 99 s on 16 vCPUs (AMD EPYC).", "r²SCAN single points at the full cutoff, on the fine mesh with a search for lower electronic states, and on the coarse mesh, in our DFT code (128 atoms): 658 s on 16 vCPUs (AMD EPYC).", "single points in PBEsol, RPBE, optB86b-vdW, in our DFT code (128 atoms): 96 s on 8 vCPUs (AMD EPYC).", "relaxations of a reference crystal or molecule in each functional, in our DFT code, 8 runs (1 to 8 atoms): 4 to 22 s each on 8 vCPUs (AMD EPYC, Intel Xeon).", "a search for single sites' forms with the learned potential PET-OMat-S 1.0, which only proposes structures (128 atoms): 65 s on 4 vCPUs (AMD EPYC).", "r²SCAN relaxations of one site, in our DFT code (128 atoms): 180 s on 8 vCPUs (AMD EPYC 9755).", "r²SCAN single points at the full cutoff, on the fine mesh with a search for lower electronic states, and on the coarse mesh, in our DFT code (128 atoms): 32 s on one H100.", "single points in PBEsol, RPBE, optB86b-vdW, in our DFT code (128 atoms): 10 s on one H100."]}